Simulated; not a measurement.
{"formula": "YAgO2", "space_group": "P6_3/mmc", "property": "band gap's change with temperature", "method": {"name": "the non-adiabatic theory of Allen, Heine and Cardona, with r²SCAN's electrons and harmonic phonons from displaced atoms in a supercell, and a learned potential's thermal expansion", "program": "VASP 6.6.1, with our DFT code for the Born charges, the electronic permittivity and the expansion's effect on the gap; UPET 0.3.1 for the learned potentials; phonopy 4.13.0 to test the phonons; and our own scripts for the force constants, the longest polar waves, Fröhlich's estimate and the expansion", "known_error": "In our tests on tetrahedral group IV, III–V and II–VI semiconductors, 12 slopes near 300 K were typically 12% off measurement, mostly too gentle, and 15 zero-point shifts 40% off (most against the values in Miglio et al., arXiv:2011.12765), mostly too large in size, but other crystals may err far more: in LiH the method missed nearly all of the gap's measured fall from 0 to 300 K."}, "notes": ["Each shift, and each change of the cell, is from the static crystal, whose atoms are at rest. A band edge's shift is positive upward in energy. The edges' wave vectors are the ground state's, and a real or warm crystal may order its valleys otherwise. Excitons, spin–orbit coupling and the phonons' anharmonicity are left out.", "The thermal expansion is by the quasi-harmonic approximation to first order, in the learned potential PET-OMAD, on a structure that the potential relaxed and DFT didn't. Its strains are put on the cell that is given, and DFT gives their effect on the gap.", "Such potentials' expansions are typically 10 to 20% off measurement, and sometimes far more, and they often err on which axis expands more.", "The phonons were calculated in one supercell, of 72 atoms and with one wave vector for its electrons, and interpolated to a mesh of 20×20×6, with a correction for longer polar waves.", "A broadening of the levels by 20 meV leaves the polar phonons' part of the slope unsure by about 20%, and usually too steep.", "The real gap of some compounds of Ag widens with warming. If this is such a crystal, even the slope's sign may be wrong. After our tests, and with our DFT code, this method gave PbTe +0.03 meV/K in all and −0.08 at a fixed lattice, against a measured +0.3 to +0.5 (quoted in arXiv:1809.02643).", "Fröhlich's binding, αħω, is what the field of the polar phonons alone would give a carrier at its band edge, and is only for comparison. Its mass is the square of the mean of √m over directions and over the edge's bands, a polar phonon's energy from the edge.", "The gap at 300 K is the ground state's gap plus the shift, so it has that gap's error.", "The remaining notes are on the crystal's structure and ground state.", "r²SCAN puts Cu's and Ag's filled d levels too high, so such a compound's gap is typically 0.8 to 1.5 eV too narrow, and can close."], "caution": "Some of these results are doubtful; see the notes after them.", "values": {"slope_at_300_K_meV_per_K": -0.76, "zero_point_shift_meV": -342, "shift_at_300_K_meV": -495, "change_from_0_to_300_K_meV": -153, "band_gap_at_300_K_in_r²SCAN_eV": 2.4, "by_vibrations_at_a_fixed_lattice": {"slope_at_300_K_meV_per_K": -0.69, "zero_point_shift_meV": -317, "shift_at_300_K_meV": -460}, "by_thermal_expansion": {"slope_at_300_K_meV_per_K": -0.07, "zero_point_shift_meV": -24, "shift_at_300_K_meV": -36}, "valence_edge_at_a_fixed_lattice": {"at": "M", "slope_at_300_K_meV_per_K": 0.1, "zero_point_shift_meV": 171, "shift_at_300_K_meV": 179}, "conduction_edge_at_a_fixed_lattice": {"at": "Γ", "slope_at_300_K_meV_per_K": -0.6, "zero_point_shift_meV": -147, "shift_at_300_K_meV": -280}, "frohlich_coupling": {"hole": null, "electron": 1.4}, "frohlich_binding_meV": {"hole": null, "electron": 87}, "frohlich_mass_m_e": {"hole": null, "electron": 0.67}, "mean_electronic_permittivity": 4.6, "mean_static_permittivity": 9.9, "mean_polar_phonon_meV": 60, "mean_phonon_meV": 35, "rms_displacement_along_one_axis_pm": {"O": {"0 K": 5.5, "300 K": 8.8}, "Y": {"0 K": 3.7, "300 K": 8.4}, "Ag": {"0 K": 4.8, "300 K": 13.6}}, "volume_change_in_a_learned_potential_percent": {"0 K": 0.58, "300 K": 0.68}, "axes_change_at_300_K_in_a_learned_potential_percent": {"a": 0.14, "c": 0.4}}, "structure": {"cell": {"a": 3.504, "c": 12.408}, "sites": [["Ag", "2c", "1/3", "2/3", 0.25], ["Y", "2a", 0, 0, 0], ["O", "4f", "1/3", "2/3", 0.0841]], "relaxed_in": "r²SCAN", "starting_structure": "a calculated one from the Materials Project"}, "ground_state": {"method": "r²SCAN", "program": "our DFT code", "energy_above_hull_meV_per_atom": 0, "band_gap_eV": 2.89, "magnetic_order": "none"}, "notes_on_the_results": {"notes": ["A second learned potential, PET-MAD, gives its own expansion, likewise of a structure that it relaxed, which moves the gap by −31 meV at 0 K and −45 meV at 300 K, with a slope of −0.084 meV/K.", "Halving that mesh moves the shifts at 0 and 300 K by 16 and 15 meV, and the slope by 0.00 meV/K.", "Another valley lies close to the valence edge, and may shift differently.", "The valence band is flat, or curves towards the gap, in some direction, so its Fröhlich coupling isn't given, and nothing here shows whether a hole would trap itself, which this theory leaves out.", "In VASP's runs for the vibrations, the gap between the wave vectors of the ground state's edges is 2.89 eV before any shift."]}, "run_times": {"this_property": ["Our DFT code, r²SCAN single point, 8 runs (8 atoms): from 7 s (98 k-points) to 8 s (363 k-points) on 4 vCPUs (Intel Xeon), summing to 61 s.", "Our DFT code, r²SCAN DFPT permittivity and Born charges with their ground state (8 atoms, 98 k-points, further k-points of its own for the field's response): 18 s on 4 vCPUs (Intel Xeon Platinum 8488C).", "The learned potential PET-OMAD, relaxation, and quasi-harmonic phonons in supercells (8-atom unit cell): 3.9 min on 4 vCPUs (AMD EPYC).", "Our DFT code, r²SCAN single point with band energies, 9 runs (8 atoms, 98 k-points): from 3 s (bands at 11 k-points) to 8 s (bands at 39 k-points) on 4 vCPUs, summing to 63 s.", "The learned potential PET-MAD, relaxation, and quasi-harmonic phonons in supercells (8-atom unit cell): 3.6 min on 4 vCPUs (AMD EPYC)."]}}